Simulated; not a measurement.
{"formula": "CaCoN3", "space_group": "Pmma", "property": "magnetic moments under pressure", "method": {"name": "r²SCAN, from cells of slightly less and more volume with the shape and atoms relaxed, at 0 K", "program": "dft", "known_error": "In our tests of r²SCAN on three strongly magnetic metals, the net moment's fall with pressure was within 12% of the measured one in two of them, but three times too small in YFe₂, and in 29 crystals whose d ln m/d ln V was 1 or more, another meta-GGA found no magnetic order in half, and typically differed by a factor of two in the rest."}, "notes": ["The remaining notes are on the crystal's structure and ground state.", "r²SCAN can give a metal moments that are too large, or that the real one lacks, and can choose the wrong order."], "caution": "Some of these results are doubtful; see the notes after them.", "structure": {"cell": {"a": 5.763, "b": 3.399, "c": 7.088}, "sites": [["Ca", "2e", 0.25, 0, 0.1723], ["Co", "2f", 0.25, 0.5, 0.8469], ["N", "2b", 0, 0.5, 0], ["N", "2f", 0.25, 0.5, 0.4386], ["N", "2f", 0.25, 0.5, 0.6015]], "relaxed_in": "r²SCAN", "starting_structure": "a calculated one from the Alexandria database"}, "values": {"log_moment_slope_with_log_volume": 0.84, "hydrostatic_bulk_modulus_GPa": 64.7}, "ground_state": {"method": "r²SCAN", "program": "dft", "energy_above_hull_meV_per_atom": 49, "magnetic_order": "antiferromagnetic"}, "notes_on_the_results": {"notes": ["With 2% less and more volume (steps of 0.02 in ln V), and the shape and atoms relaxed, in the same magnetic order, the pressure changes by +1.35 and −1.24 GPa, which is a bulk modulus of 64.7 GPa. Each 1% of volume changes a by 0.35%, b by 0.57% and c by 0.09%.", "The integral of the spin density's size, which is 0.43 μB per atom, changes by −1.73% when squeezed and by +1.63% when stretched, so d ln m/d ln V is 0.84.", "Its elastic constants didn't settle whether the structure is mechanically stable, and these results are for it with its symmetry kept.", "The remaining notes are on the crystal's structure and ground state.", "Another structure of this formula, one from OQMD in space group C2/m, lies 20 meV per atom below the crystal.", "Without a U, r²SCAN may turn an insulating nitride with moments into a metal: in our tests HSE06 opened a gap of over 0.3 eV in 12 of 40 such metals."]}, "run_times": {"this_property": ["r²SCAN relaxation in a fixed cell, 6 runs (20 atoms, 336 k-points, spin-polarised): from 46 s (2 steps) to 79 s (5 steps) on 16 vCPUs (Intel Xeon), summing to 5.9 min."]}}